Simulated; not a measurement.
{"series": "Core levels after adsorption of the methylaluminium chlorides on Si(100)-(2×1), with one F on each dimer atom", "what_changes": "the number of Cl", "about": "These values are gathered from the members' own records, and the series may have further members that aren't given here. A pair of members is compared in the methods that have both. The methods disagree on it if two put it in opposite orders, each by more than any stated margin, and it's otherwise too close to tell if one is within that margin. Signs are counted likewise. A percentage is null where the mean size is within the margin. Agreement between methods doesn't show that they're right.", "quantities": [{"quantity": "Al 2p3/2 binding energy from the clean face's vacuum level, in eV", "methods_and_checks": ["Plane-wave PAW DFT in VASP 6.6.1, as the difference of total energies with and without a core hole, corrected on a surface for the hole's periodic images. Each functional takes the same structure, which r²SCAN+rVV10 in our DFT code relaxed, mostly from a learned potential's proposal. Each element's binding energies are tied to one measured line, so the functionals' agreement on their size shows little, and it's their changes between members that test them. The runs have a frozen core, and on our test molecules r²SCAN's 2p shifts of Al, Si, P and S were on average 6 to 7% larger than all-electron PySCF's, by up to 0.6 eV, and some metals' were off by as large a share or more. A small shift whose initial- and final-state parts nearly cancel can be off by a larger one. A member with unlike atoms of an element gives the sort that its note names. Unless the quantity names an element, that atom can be of another element from one member to the next, as the one that binds comes first. Outside metals each face has its own zero, its vacuum level, so a change of binding energy between faces includes that of their potentials, and spectra wouldn't show it as it stands. Members can differ in their site and coverage, and their own records have the known errors."], "members": [{"member": "AlMe3", "note": "2p3/2 of Al in AlMe3, bonded to 3 C, and to F of the surface; its sort is unchecked against measurements", "r²SCAN": 78.1, "HSE06": 78.04, "PBEsol": 78.01}, {"member": "AlMe2Cl", "note": "2p3/2 of Al in AlMe2Cl, bonded to 2 C and Cl, and to F of the surface; its sort is unchecked against measurements", "r²SCAN": 79.54, "HSE06": 79.51, "PBEsol": 79.38}, {"member": "AlCl3", "note": "2p3/2 of Al in AlCl3, bonded to 3 Cl, and to F of the surface; its sort is unchecked against measurements", "r²SCAN": 81.4, "HSE06": 81.38, "PBEsol": 81.08}], "agreement": {"margin": 0.1, "all methods": {"on_each_member's_sign": {"agree": 3, "disagree": 0}, "on_each_pair's_order": {"agree": 3, "disagree": 0}}, "HSE06 against r²SCAN": {"on_each_member's_sign": {"agree": 3, "disagree": 0}, "on_each_pair's_order": {"agree": 3, "disagree": 0}, "mean_difference": -0.0367, "mean_absolute_difference_as_percent_of_the_mean_size": 0.0, "mean_absolute_difference_in_changes_between_members_as_percent_of_their_mean_size": 1.2}, "PBEsol against r²SCAN": {"on_each_member's_sign": {"agree": 3, "disagree": 0}, "on_each_pair's_order": {"agree": 3, "disagree": 0}, "mean_difference": -0.19, "mean_absolute_difference_as_percent_of_the_mean_size": 0.2, "mean_absolute_difference_in_changes_between_members_as_percent_of_their_mean_size": 7.0}}}, {"quantity": "shift of the named atom's line from the free molecule's, in eV", "methods_and_checks": ["Plane-wave PAW DFT in VASP 6.6.1, as the difference of total energies with and without a core hole, corrected on a surface for the hole's periodic images. Each functional takes the same structure, which r²SCAN+rVV10 in our DFT code relaxed, mostly from a learned potential's proposal. Each element's binding energies are tied to one measured line, so the functionals' agreement on their size shows little, and it's their changes between members that test them. The runs have a frozen core, and on our test molecules r²SCAN's 2p shifts of Al, Si, P and S were on average 6 to 7% larger than all-electron PySCF's, by up to 0.6 eV, and some metals' were off by as large a share or more. A small shift whose initial- and final-state parts nearly cancel can be off by a larger one. A member with unlike atoms of an element gives the sort that its note names. Unless the quantity names an element, that atom can be of another element from one member to the next, as the one that binds comes first. Outside metals each face has its own zero, its vacuum level, so a change of binding energy between faces includes that of their potentials, and spectra wouldn't show it as it stands. Members can differ in their site and coverage, and their own records have the known errors."], "members": [{"member": "AlMe3", "note": "2p3/2 of Al in AlMe3, bonded to 3 C, and to F of the surface; counted from free AlMe3's Al bonded to 3 C; its sort is unchecked against measurements", "r²SCAN": -1.24, "HSE06": -1.26, "PBEsol": -1.31}, {"member": "AlMe2Cl", "note": "2p3/2 of Al in AlMe2Cl, bonded to 2 C and Cl, and to F of the surface; counted from free AlMe2Cl's Al bonded to 2 C and Cl; its sort is unchecked against measurements", "r²SCAN": -0.91, "HSE06": -0.92, "PBEsol": -0.99}, {"member": "AlCl3", "note": "2p3/2 of Al in AlCl3, bonded to 3 Cl, and to F of the surface; counted from free AlCl3's Al bonded to 3 Cl; its sort is unchecked against measurements", "r²SCAN": -1.24, "HSE06": -1.26, "PBEsol": -1.33}], "agreement": {"margin": 0.1, "all methods": {"on_each_member's_sign": {"agree": 3, "disagree": 0}, "on_each_pair's_order": {"agree": 2, "disagree": 0, "too_close_to_tell": 1}}, "HSE06 against r²SCAN": {"on_each_member's_sign": {"agree": 3, "disagree": 0}, "on_each_pair's_order": {"agree": 2, "disagree": 0, "too_close_to_tell": 1}, "mean_difference": -0.0167, "mean_absolute_difference_as_percent_of_the_mean_size": 1.5, "mean_absolute_difference_in_changes_between_members_as_percent_of_their_mean_size": 3.0}, "PBEsol against r²SCAN": {"on_each_member's_sign": {"agree": 3, "disagree": 0}, "on_each_pair's_order": {"agree": 2, "disagree": 0, "too_close_to_tell": 1}, "mean_difference": -0.08, "mean_absolute_difference_as_percent_of_the_mean_size": 7.1, "mean_absolute_difference_in_changes_between_members_as_percent_of_their_mean_size": 6.1}}}, {"quantity": "C 1s binding energy from the clean face's vacuum level, in eV", "methods_and_checks": ["Plane-wave PAW DFT in VASP 6.6.1, as the difference of total energies with and without a core hole, corrected on a surface for the hole's periodic images. Each functional takes the same structure, which r²SCAN+rVV10 in our DFT code relaxed, mostly from a learned potential's proposal. Each element's binding energies are tied to one measured line, so the functionals' agreement on their size shows little, and it's their changes between members that test them. The runs have a frozen core, and on our test molecules r²SCAN's 2p shifts of Al, Si, P and S were on average 6 to 7% larger than all-electron PySCF's, by up to 0.6 eV, and some metals' were off by as large a share or more. A small shift whose initial- and final-state parts nearly cancel can be off by a larger one. A member with unlike atoms of an element gives the sort that its note names. Unless the quantity names an element, that atom can be of another element from one member to the next, as the one that binds comes first. Outside metals each face has its own zero, its vacuum level, so a change of binding energy between faces includes that of their potentials, and spectra wouldn't show it as it stands. Members can differ in their site and coverage, and their own records have the known errors."], "members": [{"member": "AlMe3", "note": "1s of C in AlMe3, bonded to 3 H and Al; the mean of 1 at 288.44 and 2 at 288.22 in r²SCAN; its sort is unchecked against measurements", "r²SCAN": 288.29, "HSE06": 288.32, "PBEsol": 288.34}, {"member": "AlMe2Cl", "note": "1s of C in AlMe2Cl, bonded to 3 H and Al; its sort is unchecked against measurements", "r²SCAN": 289.06, "HSE06": 289.11, "PBEsol": 289.14}], "agreement": {"margin": 0.1, "all methods": {"on_each_member's_sign": {"agree": 2, "disagree": 0}, "on_each_pair's_order": {"agree": 1, "disagree": 0}}, "HSE06 against r²SCAN": {"on_each_member's_sign": {"agree": 2, "disagree": 0}, "on_each_pair's_order": {"agree": 1, "disagree": 0}, "mean_difference": 0.04, "mean_absolute_difference_as_percent_of_the_mean_size": 0.0, "mean_absolute_difference_in_changes_between_members_as_percent_of_their_mean_size": 2.6}, "PBEsol against r²SCAN": {"on_each_member's_sign": {"agree": 2, "disagree": 0}, "on_each_pair's_order": {"agree": 1, "disagree": 0}, "mean_difference": 0.065, "mean_absolute_difference_as_percent_of_the_mean_size": 0.0, "mean_absolute_difference_in_changes_between_members_as_percent_of_their_mean_size": 3.9}}}, {"quantity": "Cl 2p3/2 binding energy from the clean face's vacuum level, in eV", "methods_and_checks": ["Plane-wave PAW DFT in VASP 6.6.1, as the difference of total energies with and without a core hole, corrected on a surface for the hole's periodic images. Each functional takes the same structure, which r²SCAN+rVV10 in our DFT code relaxed, mostly from a learned potential's proposal. Each element's binding energies are tied to one measured line, so the functionals' agreement on their size shows little, and it's their changes between members that test them. The runs have a frozen core, and on our test molecules r²SCAN's 2p shifts of Al, Si, P and S were on average 6 to 7% larger than all-electron PySCF's, by up to 0.6 eV, and some metals' were off by as large a share or more. A small shift whose initial- and final-state parts nearly cancel can be off by a larger one. A member with unlike atoms of an element gives the sort that its note names. Unless the quantity names an element, that atom can be of another element from one member to the next, as the one that binds comes first. Outside metals each face has its own zero, its vacuum level, so a change of binding energy between faces includes that of their potentials, and spectra wouldn't show it as it stands. Members can differ in their site and coverage, and their own records have the known errors."], "members": [{"member": "AlMe2Cl", "note": "2p3/2 of Cl in AlMe2Cl, bonded to Al; its sort is unchecked against measurements", "r²SCAN": 204.37, "HSE06": 204.37, "PBEsol": 204.35}, {"member": "AlCl3", "note": "2p3/2 of Cl in AlCl3, bonded to Al; the mean of 1 at 205.16 and 2 at 204.95 in r²SCAN; its sort is unchecked against measurements", "r²SCAN": 205.02, "HSE06": 205.03, "PBEsol": 204.99}], "agreement": {"margin": 0.1, "all methods": {"on_each_member's_sign": {"agree": 2, "disagree": 0}, "on_each_pair's_order": {"agree": 1, "disagree": 0}}, "HSE06 against r²SCAN": {"on_each_member's_sign": {"agree": 2, "disagree": 0}, "on_each_pair's_order": {"agree": 1, "disagree": 0}, "mean_difference": 0.005, "mean_absolute_difference_as_percent_of_the_mean_size": 0.0, "mean_absolute_difference_in_changes_between_members_as_percent_of_their_mean_size": 1.5}, "PBEsol against r²SCAN": {"on_each_member's_sign": {"agree": 2, "disagree": 0}, "on_each_pair's_order": {"agree": 1, "disagree": 0}, "mean_difference": -0.025, "mean_absolute_difference_as_percent_of_the_mean_size": 0.0, "mean_absolute_difference_in_changes_between_members_as_percent_of_their_mean_size": 1.5}}}]}